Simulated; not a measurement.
{"material": "amorphous SiO₂/largely crystalline HfO₂ with an oxide layer of 50% Ge and 50% Tl", "family": "dipole layers between amorphous silica and largely crystalline hafnia", "design": {"dopant": "Tl", "codopant": "Ge", "share": 50}, "added_cations_1e14_per_cm2": {"Ge": 3.63, "Tl": 3.63}, "method": "Learned potentials made this structure. NEP89 quenched the two films, and PET-MAD relaxed them, and then, with every mass set to 25 u, melted the middle of the stack at 5000 K, held it at 3200 K for 4.5 ps, cooled it to 1400 K in 9 ps and then to 100 K, and relaxed it. r²SCAN at 500 eV (PAW, Γ point, dipole correction) then relaxed it for up to 12 steps, towards 0.12 eV/Å. Atoms tagged 0 stayed where the potentials put them, and those tagged 2 moved as one body. The undoped stacks' and crystalline oxides' values were calculated beforehand in the DFT code, with the same PAW files. A threshold shift is the vacuum step of a blank, which is the same stack with a layer of HfO₂, less this stack's.", "check_against_measurements": "This method missed its check: for six elements, differences between mean shifts were 0.32 V off, where 0.25 was allowed and predicting no change gives 0.44. That supports a large change's direction, and not its size. The other quantities are unchecked. No measured shift was compared for Ge. No measured shift was compared for Tl.", "limits": "There is no silicon channel, gate metal or fixed charge, and the layer was put at the interface by hand. The potentials have no explicit long-range electrostatics. PET-MAD's energies favour large dipoles more than r²SCAN's do, so it probably exaggerates differences between layers. The slab's free faces can set its gap. The melt's height is fixed by an assumed volume for each oxide, which the added thickness mostly repeats.", "note": "This is one small glass. Its step scatters from glass to glass by 0.6 to 1.2 V, depending on the layer, so only the mean of many is a prediction. A state's shares are as the DFT code divides it among the atoms, and another division would give other shares.", "zero_of_the_shifts": "The blank only adds HfO₂ to HfO₂, which should shift nothing, yet its vacuum step lies 0.26 ± 0.05 V from that of the stack with no layer, for an unknown cause. So the zero of these shifts is unsure by about that much, and those from the blank were mostly more negative than the measured ones.", "threshold_shift_of_all_cells_V": {"mean": -0.809, "standard_error": 0.084, "cells": 128, "mean_from_the_stack_with_no_layer": -0.544}, "r2SCAN": {"vacuum_step_hafnia_less_silica_eV": 1.082, "slab_gap_eV": 3.213, "highest_filled_state_shares": {"Si": 0.0, "O": 0.95, "Hf": 0.05, "Ge": 0.0, "Tl": 0.0}, "lowest_empty_state_shares": {"Si": 0.24, "O": 0.66, "Hf": 0.01, "Ge": 0.01, "Tl": 0.09}, "threshold_shift_V": -3.103, "largest_force_left_eV_per_angstrom": 0.107, "dopants": {"Ge": {"effective_coordination_number": 3.91, "oxygen_bond_angstrom": 1.755, "share_of_its_oxygens_on_Si": 0.33, "share_of_its_oxygens_on_Hf": 0.6}, "Tl": {"effective_coordination_number": 4.81, "oxygen_bond_angstrom": 2.728, "share_of_its_oxygens_on_Si": 0.71, "share_of_its_oxygens_on_Hf": 0.33}}, "Si_O_Si_bridges": 44, "oxygens_on_one_Si": 8, "O_O_bonds": 0}, "structure_from_the_learned_potentials": {"cell_angstrom": [10.5, 10.5, 29.0], "elements": "Si O O Si O O Si O O O O O O O O O O O Si Si O Si O O O O Si Si O O Si O O Si Si O Si O Si Si O O O O Si Si O O O O O O O Si Si O O O Si Si Si O O Si O O O Si O O O Si O Hf Hf O Hf O O O Hf O O Hf O O O O O O Hf Hf Hf O O O O Hf O Hf Hf O O Hf Hf O O Hf O Hf Hf O Hf O Hf O Hf O O O O O Hf O O Hf O O O Hf O O O O O O O O O O O Hf O Hf O Ge Tl Ge Tl O O Tl O Ge O O O Ge O O Tl O", "tags": "110110010111001001101111011001000100010100000111100100100011011010001010111222122112212221121211222211121221122221121111221122121121211221221112111111111111111111", "positions_angstrom": [[5.221, 9.684, 10.828], [3.515, 6.841, 9.595], [6.627, 9.704, 5.328], [10.272, 3.336, 12.225], [7.764, 6.257, 12.109], [6.718, 4.893, 7.522], [4.509, 2.993, 8.236], [5.902, 2.884, 9.058], [7.6, 8.615, 7.62], [7.056, 0.605, 18.947], [5.23, 5.886, 11.272], [6.548, 9.626, 9.894], [5.556, 5.339, 5.185], [1.045, 4.351, 5.846], [3.979, 9.866, 9.816], [8.348, 3.036, 8.186], [1.243, 9.675, 5.459], [7.384, 4.65, 10.155], [1.153, 8.003, 11.78], [0.204, 8.68, 6.236], [4.893, 8.312, 11.582], [8.176, 1.52, 13.746], [5.429, 0.421, 11.778], [1.114, 8.914, 10.415], [4.457, 6.346, 7.305], [9.226, 2.177, 12.633], [4.025, 7.026, 11.106], [7.862, 9.688, 6.405], [9.864, 2.401, 6.149], [10.424, 6.944, 11.631], [4.021, 10.445, 8.345], [7.293, 3.114, 5.737], [2.915, 6.08, 5.212], [0.838, 2.269, 9.619], [3.371, 5.82, 8.368], [4.822, 3.277, 6.656], [7.117, 3.914, 8.766], [8.289, 10.429, 13.725], [1.555, 5.878, 6.102], [6.83, 6.017, 10.848], [3.652, 4.265, 8.785], [3.831, 10.454, 5.225], [1.917, 5.953, 7.683], [3.85, 1.557, 8.434], [6.113, 4.17, 6.184], [2.441, 2.012, 12.167], [7.142, 7.162, 9.745], [10.348, 3.165, 10.581], [6.696, 2.138, 13.313], [1.891, 1.73, 6.078], [5.171, 9.845, 7.363], [3.918, 2.483, 12.727], [8.015, 0.734, 6.894], [0.844, 2.901, 6.582], [9.299, 6.354, 12.662], [9.223, 9.119, 5.727], [2.683, 10.059, 7.51], [0.941, 3.118, 8.196], [0.113, 9.575, 9.322], [7.628, 8.607, 9.232], [2.395, 0.167, 6.023], [2.601, 7.155, 11.911], [2.477, 6.23, 17.85], [8.362, 2.306, 6.715], [0.261, 0.733, 9.337], [4.749, 7.971, 5.306], [0.517, 7.113, 5.844], [4.431, 6.442, 5.691], [9.067, 9.184, 9.75], [0.293, 8.938, 7.843], [2.194, 2.114, 10.537], [5.069, 9.499, 5.764], [0.648, 0.75, 14.859], [5.759, 2.099, 19.531], [10.155, 1.799, 16.278], [3.695, 9.105, 21.995], [4.813, 7.357, 22.284], [6.178, 0.354, 23.757], [9.722, 1.898, 18.336], [3.694, 5.61, 21.996], [4.81, 0.356, 22.282], [9.156, 7.28, 13.941], [2.263, 3.747, 19.223], [7.476, 9.099, 23.385], [3.695, 2.108, 21.994], [7.838, 8.705, 19.01], [8.946, 5.603, 21.996], [6.222, 2.1, 21.798], [8.62, 0.35, 23.807], [9.64, 3.819, 16.65], [8.472, 8.874, 15.119], [2.228, 9.104, 23.389], [9.282, 7.359, 18.468], [3.371, 3.857, 23.808], [7.233, 3.449, 19.006], [4.979, 3.914, 20.216], [8.62, 3.848, 23.806], [4.81, 3.858, 22.282], [8.625, 7.351, 23.813], [7.473, 2.099, 23.383], [8.905, 10.464, 18.589], [10.17, 0.32, 20.207], [4.452, 2.221, 18.041], [2.225, 2.106, 23.384], [4.703, 9.01, 15.736], [0.929, 3.856, 23.758], [8.947, 9.099, 21.995], [1.352, 9.14, 19.809], [2.176, 0.429, 19.561], [10.064, 7.351, 22.287], [10.06, 3.851, 22.283], [0.976, 9.094, 21.805], [7.476, 5.6, 23.385], [10.288, 3.764, 20.156], [5.869, 9.223, 19.425], [3.377, 7.358, 23.815], [0.977, 1.978, 19.594], [2.462, 7.538, 19.988], [4.909, 0.315, 20.215], [2.759, 9.281, 15.12], [6.224, 9.097, 21.801], [6.183, 7.351, 23.758], [1.507, 5.833, 19.645], [5.406, 5.584, 17.794], [6.179, 3.854, 23.756], [2.225, 5.606, 23.388], [5.376, 7.331, 20.076], [0.972, 2.1, 21.8], [0.008, 5.686, 18.275], [9.107, 4.063, 18.568], [6.223, 5.601, 21.8], [3.413, 4.245, 16.376], [0.973, 5.6, 21.802], [9.099, 7.549, 16.518], [4.2, 6.968, 15.642], [3.371, 0.357, 23.807], [8.945, 2.098, 21.992], [1.554, 2.154, 17.335], [0.934, 7.35, 23.763], [0.93, 0.356, 23.758], [8.56, 2.246, 15.106], [6.142, 5.47, 19.619], [0.008, 9.064, 18.316], [10.061, 0.35, 22.283], [2.342, 0.483, 12.648], [3.919, 5.907, 16.993], [0.624, 5.998, 15.826], [3.01, 3.098, 17.694], [3.413, 5.027, 13.92], [4.882, 0.347, 14.672], [4.965, 9.179, 17.657], [7.525, 4.643, 15.45], [8.024, 5.831, 18.981], [1.702, 10.123, 14.078], [6.598, 8.609, 15.235], [9.787, 4.77, 12.818], [0.894, 8.849, 13.123], [5.158, 1.283, 13.292], [1.288, 3.021, 12.784], [9.035, 0.0, 16.553], [7.938, 1.316, 10.517], [10.413, 7.321, 20.218]]}, "structure_after_r2SCAN": {"cell_angstrom": [10.5, 10.5, 29.0], "elements": "Si O O Si O O Si O O O O O O O O O O O Si Si O Si O O O O Si Si O O Si O O Si Si O Si O Si Si O O O O Si Si O O O O O O O Si Si O O O Si Si Si O O Si O O O Si O O O Si O Hf Hf O Hf O O O Hf O O Hf O O O O O O Hf Hf Hf O O O O Hf O Hf Hf O O Hf Hf O O Hf O Hf Hf O Hf O Hf O Hf O O O O O Hf O O Hf O O O Hf O O O O O O O O O O O Hf O Hf O Ge Tl Ge Tl O O Tl O Ge O O O Ge O O Tl O", "tags": "110110010111001001101111011001000100010100000111100100100011011010001010111222122112212221121211222211121221122221121111221122121121211221221112111111111111111111", "positions_angstrom": [[5.237, 9.679, 10.832], [3.539, 6.822, 9.6], [6.627, 9.704, 5.328], [10.354, 3.304, 12.25], [7.83, 6.235, 12.117], [6.718, 4.893, 7.522], [4.509, 2.993, 8.236], [5.901, 2.888, 9.051], [7.6, 8.615, 7.62], [7.17, 0.55, 19.021], [5.286, 5.887, 11.248], [6.558, 9.623, 9.884], [5.556, 5.339, 5.185], [1.045, 4.351, 5.846], [3.998, 9.868, 9.814], [8.348, 3.036, 8.186], [1.243, 9.675, 5.459], [7.413, 4.647, 10.144], [1.185, 7.988, 11.793], [0.204, 8.68, 6.236], [4.918, 8.3, 11.567], [8.296, 1.448, 13.782], [5.472, 0.403, 11.787], [1.127, 8.885, 10.408], [4.457, 6.346, 7.305], [9.347, 2.109, 12.658], [4.057, 7.003, 11.115], [7.862, 9.688, 6.405], [9.864, 2.401, 6.149], [10.467, 6.92, 11.648], [4.021, 10.445, 8.345], [7.293, 3.114, 5.737], [2.915, 6.08, 5.212], [0.889, 2.262, 9.635], [3.371, 5.82, 8.368], [4.822, 3.277, 6.656], [7.117, 3.914, 8.766], [8.402, 10.36, 13.74], [1.555, 5.878, 6.102], [6.89, 6.016, 10.861], [3.652, 4.265, 8.785], [3.831, 10.454, 5.225], [1.917, 5.953, 7.683], [3.85, 1.557, 8.434], [6.113, 4.17, 6.184], [2.533, 2.011, 12.177], [7.213, 7.16, 9.754], [10.398, 3.143, 10.598], [6.826, 2.068, 13.287], [1.891, 1.73, 6.078], [5.171, 9.845, 7.363], [4.018, 2.469, 12.725], [8.015, 0.734, 6.894], [0.844, 2.901, 6.582], [9.36, 6.322, 12.696], [9.223, 9.119, 5.727], [2.683, 10.059, 7.51], [0.941, 3.118, 8.196], [0.138, 9.576, 9.332], [7.65, 8.617, 9.239], [2.395, 0.167, 6.023], [2.632, 7.141, 11.906], [2.555, 6.162, 17.901], [8.362, 2.306, 6.715], [0.317, 0.727, 9.328], [4.749, 7.971, 5.306], [0.517, 7.113, 5.844], [4.431, 6.442, 5.691], [9.082, 9.218, 9.738], [0.293, 8.938, 7.843], [2.255, 2.114, 10.538], [5.069, 9.499, 5.764], [0.749, 0.733, 14.864], [5.857, 2.04, 19.603], [10.264, 1.752, 16.339], [3.806, 9.046, 22.064], [4.923, 7.297, 22.353], [6.288, 0.294, 23.826], [9.854, 1.839, 18.385], [3.804, 5.551, 22.065], [4.921, 0.296, 22.351], [9.228, 7.248, 13.968], [2.356, 3.682, 19.26], [7.587, 9.04, 23.454], [3.806, 2.048, 22.063], [7.945, 8.65, 19.059], [9.056, 5.543, 22.065], [6.332, 2.04, 21.867], [8.731, 0.29, 23.876], [9.697, 3.761, 16.707], [8.57, 8.826, 15.199], [2.338, 9.044, 23.458], [9.375, 7.3, 18.527], [3.482, 3.798, 23.877], [7.331, 3.391, 19.06], [5.083, 3.857, 20.275], [8.731, 3.788, 23.875], [4.921, 3.799, 22.351], [8.736, 7.292, 23.882], [7.583, 2.039, 23.452], [9.012, 10.412, 18.653], [10.263, 0.262, 20.269], [4.565, 2.176, 18.083], [2.335, 2.046, 23.453], [4.812, 8.975, 15.806], [1.039, 3.797, 23.827], [9.058, 9.04, 22.064], [1.439, 9.082, 19.878], [2.26, 0.373, 19.599], [10.175, 7.292, 22.356], [10.171, 3.791, 22.352], [1.086, 9.035, 21.874], [7.586, 5.541, 23.454], [10.388, 3.713, 20.219], [5.99, 9.169, 19.505], [3.487, 7.299, 23.884], [1.083, 1.921, 19.684], [2.552, 7.479, 20.029], [5.016, 0.257, 20.273], [2.889, 9.254, 15.077], [6.334, 9.038, 21.87], [6.294, 7.292, 23.827], [1.584, 5.781, 19.723], [5.515, 5.563, 17.872], [6.289, 3.795, 23.825], [2.335, 5.547, 23.457], [5.486, 7.276, 20.14], [1.082, 2.04, 21.869], [0.101, 5.62, 18.315], [9.198, 4.003, 18.649], [6.333, 5.542, 21.869], [3.556, 4.209, 16.431], [1.084, 5.54, 21.871], [9.192, 7.478, 16.56], [4.294, 6.944, 15.724], [3.482, 0.298, 23.876], [9.055, 2.039, 22.061], [1.666, 2.12, 17.322], [1.044, 7.291, 23.832], [1.04, 0.296, 23.826], [8.662, 2.182, 15.136], [6.251, 5.414, 19.706], [0.097, 8.999, 18.375], [10.172, 0.291, 22.352], [2.423, 0.479, 12.643], [4.023, 5.871, 17.083], [0.697, 5.847, 15.925], [3.115, 3.045, 17.736], [3.518, 5.081, 14.019], [5.001, 0.342, 14.705], [5.086, 9.132, 17.712], [7.516, 4.488, 15.609], [8.139, 5.77, 19.084], [1.8, 10.11, 14.085], [6.69, 8.571, 15.274], [9.832, 4.729, 12.816], [0.96, 8.859, 13.116], [5.25, 1.268, 13.319], [1.383, 3.03, 12.781], [9.146, -0.054, 16.596], [7.918, 1.352, 10.629], [10.512, 7.256, 20.267]]}, "run_times": ["melt and quench of 2 cells with the learned potential PET-MAD, 64 runs (162 atoms): 2,270 to 5,699 s each on 4 vCPUs (AMD EPYC, Intel Xeon).", "r²SCAN relaxation, 128 runs (162 atoms): 89 to 699 s each on 16 vCPUs (AMD EPYC, Intel Xeon).", "HSE06 single point, 4 runs (162 atoms): 408 to 1,136 s each on 16 vCPUs (AMD EPYC, Intel Xeon)."]}